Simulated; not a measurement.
{"formula": "V6Rh5Ir", "space_group": "C2/m", "property": "plasma frequency and Fermi velocity", "method": {"name": "r²SCAN", "program": "The DFT code and BoltzTraP2 26.3.1", "known_error": "In our tests on 28 metals, its plasma frequencies missed the measured ones by 13% in the median and were mostly too high, most of all in the magnets Fe and FeSn, at 1.7 and 2.6 times the measured."}, "notes": ["BoltzTraP2 interpolated the bands from 7922 irreducible k-points. The sums over the Fermi surface are at 300 K, without spin–orbit coupling. The plasma frequency is Drude's, unscreened. All electrons are taken to have one mean free path λ, which isn't calculated. Correlations that make electrons heavier are left out.", "These are the figures of the magnetic order that is given, and can change much with that order.", "The remaining notes are on the crystal's structure and ground state.", "r²SCAN can give a metal moments that are too large, or that the real one lacks, and can choose the wrong order."], "caution": "The crystal's structure or ground state is in some doubt; see the notes after the results.", "structure": {"cell": {"a": 13.508, "b": 3.979, "c": 7.103, "beta": 121.43}, "sites": [["V", "4i", 0.1505, 0, 0.9013], ["V", "4i", 0.1792, 0, 0.4304], ["V", "4i", 0.4726, 0, 0.7218], ["Rh", "2a", 0, 0, 0], ["Rh", "4i", 0.3329, 0, 0.3015], ["Rh", "4i", 0.3338, 0, 0.8654], ["Ir", "2c", 0, 0, 0.5]], "relaxed_in": "r²SCAN", "starting_structure": "a calculated one from the Alexandria database"}, "values": {"plasma_frequency_eV": 2.86, "rms_fermi_velocity_1e5_m_per_s": 2.97, "resistivity_times_mean_free_path_1e-16_ohm_m2": 19.7, "lowest_plasma_frequency_eV": 2.23, "highest_plasma_frequency_eV": 3.57, "resistivity_times_mean_free_path_along_best_axis_1e-16_ohm_m2": 12.1, "resistivity_times_mean_free_path_along_worst_axis_1e-16_ohm_m2": 34.9, "spin_polarisation_of_current_percent": 1}, "ground_state": {"method": "r²SCAN", "program": "dft", "energy_above_hull_meV_per_atom": 26, "magnetic_order": "ferrimagnetic", "kind_of_order_is_decided_in_this_method": false}, "notes_on_the_results": {"notes": ["The plasma frequency is 3.57 eV along b, 2.60 at 15° from the normal to the bc plane and 2.23 at 15° from c, with a root mean square of 2.86.", "The resistivity times λ is 12.1 × 10⁻¹⁶ Ω m² along b, 24.4 at 15° from the normal to the bc plane and 34.9 at 15° from c, with a harmonic mean of 19.7.", "The mean plasma frequency is 2.03 eV for the majority spin and 2.01 eV for the minority spin, which add in squares. In these sums the two spins have 0.23 and 0.25 states per eV and atom, with root-mean-square velocities of 3.03 and 2.91 × 10⁵ m/s. With one relaxation time, the current's spin polarisation is 1%, in favour of the majority spin.", "The remaining notes are on the crystal's structure and ground state.", "The crystal's relaxation began in space group Immm with 12 atoms in the primitive cell, and didn't keep that symmetry.", "The magnetic order is undecided, since the lowest states are too close to rank with confidence.", "Against the structure on which the magnetic orders were first compared, the lowest one's relaxation strains the crystal by up to 2.7% and shifts atoms by up to 0.32 Å."]}, "run_times": {"this_property": ["r²SCAN single point with band energies, 32 runs (12 atoms, 640 k-points, spin-polarised): from 44 s (bands at 138 k-points) to 83 s (bands at 466 k-points) on 16 vCPUs (AMD EPYC), summing to 30 min.", "BoltzTraP2, band interpolation and Boltzmann transport, 4 runs (12 atoms, 20 bands): from 6 s (138 irreducible k-points) to 38 s (2,684 irreducible k-points) on 4 vCPUs (Intel Xeon), summing to 60 s.", "BoltzTraP2, band interpolation and Boltzmann transport (12 atoms, 20 bands, 7,922 irreducible k-points): 3.1 min on 32 vCPUs (AMD EPYC).", "Together these used 9.8 vCPU-hours."]}}